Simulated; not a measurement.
{"formula": "RbVP2O7", "space_group": "P2_1/c", "property": "electric field gradients and quadrupole couplings", "method": {"name": "r²SCAN+U (U = 1 eV on V)", "program": "dft", "known_error": "In our tests on 74 crystals, none a known magnet or with a U, 83 quadrupole couplings lay typically 10% from the measured ones, but small ones can be far off, and in four salts with nearly degenerate d orbitals Fe's Mössbauer splittings were mostly 1.6 to 3 times too large."}, "notes": ["The gradients are for atoms at rest. Vzz is the tensor's principal value of largest size. A coupling is the size of eQVzz/h, for the isotope's tabulated quadrupole moment Q (Stone, IAEA, INDC(NDS)-0833, 2021). A site's number counts its element's sites in the structure's order.", "The gradients are those of the magnetic state, whose order, uneven filling of the orbitals or slight distortion can give a site a gradient or an asymmetry that the structure's symmetry forbids. Where it makes a site's atoms differ, the largest is given. An NQR line leaves out the hyperfine field of that order, which would split it.", "The remaining notes are on the crystal's structure and ground state.", "In our tests on oxides, the gap in r²SCAN with a U missed measured ones by 0.5 eV on average, and was about as often too wide as too narrow.", "r²SCAN+U can choose the wrong magnetic order, or give one to a crystal that really has none."], "caution": "The crystal's structure or ground state is in some doubt; see the notes after the results.", "values": {"sites": {"Rb": {"Vzz_1e21_V_per_m2": -3.81, "asymmetry": 0.48, "isotope": "87Rb", "quadrupole_coupling_size_MHz": 12.3, "highest_NQR_line_MHz": 6.38}, "V": {"Vzz_1e21_V_per_m2": -9.01, "asymmetry": 0.05, "Vzz_axis": "towards a neighbouring O", "isotope": "51V", "quadrupole_coupling_size_MHz": 11.3, "highest_NQR_line_MHz": 2.43}, "P1": {"Vzz_1e21_V_per_m2": 4.92, "asymmetry": 0.28}, "P2": {"Vzz_1e21_V_per_m2": 5.38, "asymmetry": 0.27}, "O1": {"Vzz_1e21_V_per_m2": 9.16, "asymmetry": 0.2, "isotope": "17O", "quadrupole_coupling_size_MHz": 5.67, "highest_NQR_line_MHz": 1.69}, "O2": {"Vzz_1e21_V_per_m2": 8.81, "asymmetry": 0.19, "isotope": "17O", "quadrupole_coupling_size_MHz": 5.46, "highest_NQR_line_MHz": 1.63}, "O3": {"Vzz_1e21_V_per_m2": 10.0, "asymmetry": 0.34, "isotope": "17O", "quadrupole_coupling_size_MHz": 6.21, "highest_NQR_line_MHz": 1.82}, "O4": {"Vzz_1e21_V_per_m2": 9.93, "asymmetry": 0.01, "isotope": "17O", "quadrupole_coupling_size_MHz": 6.15, "highest_NQR_line_MHz": 1.84}, "O5": {"Vzz_1e21_V_per_m2": 12.7, "asymmetry": 0.56, "isotope": "17O", "quadrupole_coupling_size_MHz": 7.85, "highest_NQR_line_MHz": 2.23}, "O6": {"Vzz_1e21_V_per_m2": 9.29, "asymmetry": 0.15, "isotope": "17O", "quadrupole_coupling_size_MHz": 5.75, "highest_NQR_line_MHz": 1.72}, "O7": {"Vzz_1e21_V_per_m2": 9.21, "asymmetry": 0.32, "isotope": "17O", "quadrupole_coupling_size_MHz": 5.7, "highest_NQR_line_MHz": 1.68}}}, "structure": {"cell": {"a": 7.523, "b": 10.074, "c": 8.27, "beta": 105.79}, "sites": [["Rb", "4e", 0.1839, 0.1846, 0.0494], ["V", "4e", 0.2376, 0.6002, 0.2606], ["P", "4e", 0.1355, 0.5966, 0.8322], ["P", "4e", 0.438, 0.6338, 0.6885], ["O", "4e", 0.0004, 0.5, 0.2751], ["O", "4e", 0.0906, 0.7376, 0.764], ["O", "4e", 0.1484, 0.5889, 0.0164], ["O", "4e", 0.3219, 0.6036, 0.5119], ["O", "4e", 0.3356, 0.5577, 0.811], ["O", "4e", 0.3691, 0.0743, 0.7704], ["O", "4e", 0.4503, 0.7206, 0.237]], "relaxed_in": "r²SCAN+U (U = 1 eV on V)", "starting_structure": "a measured one from the Crystallography Open Database"}, "ground_state": {"method": "r²SCAN+U", "program": "dft", "energy_above_hull_meV_per_atom": 0, "magnetic_order": "ferromagnetic", "kind_of_order_is_decided_in_this_method": false}, "notes_on_the_results": {"notes": ["Among the atoms of V, Vzz lies along 2 different directions.", "By Löwdin's projections, V's d orbitals hold 3.14 electrons, and dxy + dx²−y² − (dxz + dyz)/2 − dz² is −0.73, with z along the axis of Vzz. These counts move charge from anions to cations, so they compare only between sites with like neighbours, and to about 0.03 electron. A positive imbalance makes Vzz more positive, but uneven p orbitals, which aren't counted, often outweigh it.", "The remaining notes are on the crystal's structure and ground state.", "The magnetic order is undecided, since the lowest states are too close to rank with confidence.", "The gap depends on the order: in r²SCAN+U and on the same k-points, another state, with opposed spins and no net moment, has a gap that is 0.06 eV wider.", "The electrons with a U may settle in several states, and this is the lowest that a search found in this cell."]}, "run_times": {"this_property": ["r²SCAN+U single point with electric field gradients (44 atoms, 64 k-points, spin-polarised): 78 s on 16 vCPUs (AMD EPYC).", "r²SCAN+U single point (44 atoms, 64 k-points, spin-polarised): 2.1 min on 16 vCPUs (AMD EPYC).", "Together these used 54 vCPU-minutes."]}}